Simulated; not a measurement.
{"formula": "VMoO5", "space_group": "P1", "property": "band gap", "method": {"name": "HSE06, without phonons or spin–orbit coupling", "program": "dft", "known_error": "In our tests on 44 magnetic insulators of 3d metals, HSE06 missed the measured gap, mostly an edge of absorption, by 0.7 eV on average, and was usually too wide."}, "notes": ["The least direct gap is taken within one spin.", "An atomic sphere holds only a third to three quarters of a 4d or 5d ion's spin.", "Coordinates of k are in the reciprocal axes of the conventional cell.", "The remaining notes are on the crystal's structure and ground state.", "r²SCAN+U+rVV10 can choose the wrong magnetic order, or give one to a crystal that really has none.", "A U can give moments to a compound with one d electron that really has none, as it does the metal SrVO₃, and VO₂, whose ions really pair."], "caution": "Some of these results are doubtful; see the notes after them.", "values": {"band_gap_eV": 1.85, "gap_type": "indirect", "valence_top_at": "zone-boundary point k = (0.5, 0, −0.5)", "conduction_bottom_at": "zone-boundary point k = (0, 0.5, 0.5)", "least_direct_gap_eV": 2.01, "least_direct_gap_at": "Γ", "sizes_of_the_largest_moments_within_atomic_spheres_μB": {"V": 0.68, "Mo": 0.35, "O": 0.1}}, "measured": ["Measured on VOMoO4 (P4/n): optical gap 0.9 eV (direct allowed extrapolation, lower of two edges, photoacoustic spectroscopy).", "Measured on VOMoO4 (P4/n): optical gap 0.9 eV (direct allowed plot, lower of two edges, photoacoustic spectroscopy).", "Measured on VMoO5 (P4/n): ordered moment 0.41 μB (for V, 2 K, neutron powder diffraction)."], "structure": {"cell": {"a": 5.457, "b": 6.304, "c": 13.696, "alpha": 77.04, "beta": 91.87, "gamma": 77.76}, "sites": [["V", "1a", 0, 0, 0], ["V", "1a", 0.0585, 0.7925, 0.5796], ["V", "1a", 0.2034, 0.6016, 0.3926], ["V", "1a", 0.594, 0.7886, 0.1953], ["V", "1a", 0.6567, 0.5965, 0.7727], ["Mo", "1a", 0.2311, 0.4304, 0.9702], ["Mo", "1a", 0.4255, 0.1662, 0.8017], ["Mo", "1a", 0.4367, 0.0167, 0.3784], ["Mo", "1a", 0.8273, 0.3785, 0.5948], ["Mo", "1a", 0.829, 0.2137, 0.1743], ["O", "1a", -0.0399, 0.6733, 0.3143], ["O", "1a", -0.0046, 0.2795, 0.0449], ["O", "1a", 0.0619, 0.5193, 0.524], ["O", "1a", 0.0805, 0.1408, 0.2597], ["O", "1a", 0.1226, 0.7013, 0.9865], ["O", "1a", 0.1715, 0.2612, 0.7154], ["O", "1a", 0.2028, 0.8707, 0.4487], ["O", "1a", 0.2583, 0.1243, 0.9211], ["O", "1a", 0.3023, 0.7205, 0.659], ["O", "1a", 0.3297, 0.2966, 0.3873], ["O", "1a", 0.3504, 0.8805, 0.1153], ["O", "1a", 0.3985, 0.4695, 0.8514], ["O", "1a", 0.4488, 0.7385, 0.3175], ["O", "1a", 0.4853, 0.3333, 0.0574], ["O", "1a", 0.5367, 0.8945, 0.7865], ["O", "1a", 0.5683, 0.4661, 0.5122], ["O", "1a", 0.5817, 0.0783, 0.2504], ["O", "1a", 0.6976, 0.9258, 0.4604], ["O", "1a", 0.6606, 0.3191, 0.7248], ["O", "1a", 0.7045, 0.5194, 0.1824], ["O", "1a", 0.7634, 0.0723, 0.9158], ["O", "1a", 0.813, 0.6555, 0.6516], ["O", "1a", 0.8336, 0.939, 0.1235], ["O", "1a", 0.8939, 0.5233, 0.8572], ["O", "1a", 0.9338, 0.095, 0.5886]], "relaxed_in": "r²SCAN+U+rVV10 (U = 1 eV on V and 2.7 eV on Mo)", "starting_structure": "a calculated one from the Materials Project"}, "ground_state": {"method": "r²SCAN+U+rVV10", "program": "dft", "energy_above_hull_meV_per_atom": 32, "band_gap_eV": 1.1, "magnetic_order": "ferromagnetic"}, "notes_on_the_results": {"notes": ["Both edges belong to the minority spin.", "HSE06's run for the gap ends with other moments than the ground state's: the net moment per formula unit goes from 1.00 to 0.60 μB and some moments are opposed to the others.", "HSE06 can hold up moments and open a false gap in a compound of a 4d or 5d metal that is really a metal, as many ruthenates and molybdates are.", "The remaining notes are on the crystal's structure and ground state.", "The crystal's strongest bonds, judged by their lengths, formed layers before its relaxation, and now form a three-dimensional network.", "The crystal lies 32 meV per atom above another structure of this formula, one from our own calculations in space group P4/n.", "Another structure of this formula, one from the Materials Project in space group P4/n, lies 11 meV per atom below the crystal.", "The gap in r²SCAN+U+rVV10 may be too narrow, but a U on Mo or W can also open a gap in a crystal that is really a metal."]}, "run_times": {"this_property": ["HSE06 single point with band energies (35 atoms, 18 k-points, bands at 9 k-points, spin-polarised): 5.6 min on 16 vCPUs (Intel Xeon)."]}}